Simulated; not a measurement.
{"material": "amorphous Hf₇₃Lu₂₇ oxide", "family": "amorphous high-κ oxides", "design": {"base": "Hf", "second": "Lu", "second_percent": 27, "third": null, "third_percent": 0, "fourth": null, "fourth_percent": 0, "nitrogen": 0}, "nominal_atomic_percent": {"Hf": 25.48, "Lu": 9.42, "O": 65.1}, "method": "One cell of this glass, which learned potentials quenched from the melt and DFT then relaxed. One cell's values scatter about the glass's. Springs kept the hot anions from pairing. So fast a quench leaves more disorder than a real glass has, and the composition may really crystallise or unmix. VASP then calculated the cells in r²SCAN+rVV10 at one k-point, without spin. A cell counts as relaxed if no force is over 0.15 eV/Å. A learned potential proposes how the ions follow a strain or a field, and directions in which it slides are pinned. That can leave one cell's modulus a fifth too high. The moduli are Voigt's averages, an upper bound. Neighbours are counted within 1.32 times the cation's usual distance to its three nearest anions, and their means are over the cations. The mean bond length averages each kind of bond's median. The formation energy is from the elements' crystals and molecules, whose runs had their own cutoff and k-meshes, with no correction. The electrons' responses are plain r²SCAN's. The spectrum is of independent electrons on a finer mesh, with the empty bands raised by HSE06's shift. Tauc's line is fitted where α is 30,000 to 200,000 per cm, and no gap is given where it ends well below the cells' lowest transitions. The index is at 633 nm, from ε∞ in a finite field, with that spectrum's dispersion.", "check_against_measurements": {"summary": "Against measurements on dense films and bulk glasses of oxides and oxynitrides, this method's mean error, and its root-mean-square error in a change, were: density 1% low and 5% (45 cases); Young's modulus 18% low and 21% (29 cases); index 1% high and 3% (34 cases); dielectric constant κ 3% low and 37% (76 cases); Tauc gap 13% low and 23% (31 cases, and 1 with no value). Over amorphous materials of all sorts, they were 1% high and 2% for 50 bond lengths, and 1% high and 13% for 53 coordination numbers. No formation energy or thermal conductivity was compared.", "properties": {"density": {"bar": "met", "least_change_taken_as_resolved": "12%"}, "Young's modulus": {"bar": "missed, with an error in a change of 21% (23% among films), against a bar of 11% and 64% for predicting no change", "least_change_taken_as_resolved": "26%"}, "refractive index": {"bar": "missed, with an error in a change of 4.1% among films, against a bar of 3.5% and 19% for predicting no change", "least_change_taken_as_resolved": "7%"}, "dielectric constant κ": {"bar": "missed, with an error in a change of 37% (45% among films), against a bar of 15% and 90% for predicting no change", "least_change_taken_as_resolved": "57%"}, "Tauc gap": {"bar": "missed, with an error in a change of 23%, against a bar of 9% and 39% for predicting no change", "least_change_taken_as_resolved": "26%"}, "mean bond length": {"bar": "missed, with an error in a change of 2.7% among films, against a bar of 2% and 22% for predicting no change", "least_change_taken_as_resolved": "4%"}, "mean coordination number": {"bar": "missed, with an error in a change of 13% (15% among films), against a bar of 10% and 69% for predicting no change", "least_change_taken_as_resolved": "17%"}}}, "atoms_in_the_cell": {"Hf": 26, "Lu": 10, "O": 67}, "density_g_per_cm3": 9.63, "youngs_modulus_gpa": 141.778, "mean_coordination": 6.444, "mean_bond_length_angstrom": 2.148, "formation_energy_ev_per_atom": -3.753, "static_dielectric_constant": 18.101, "refractive_index": 2.078, "tauc_gap_ev": 5.444, "bulk_modulus_gpa": 127.743, "shear_modulus_gpa": 53.907, "electronic_dielectric_constant": 4.196, "hse06_gap_between_levels_at_gamma_ev": 5.273, "failures": [], "structure_from_the_learned_potential": {"cubic_cell_side_angstrom": 10.904, "positions_angstrom": {"Hf": [[1.412, 7.92, 1.22], [4.016, 9.571, 0.473], [5.619, 4.403, 2.789], [5.302, 9.951, 6.499], [9.53, 4.353, 3.98], [3.977, 2.418, 4.96], [7.285, 5.738, 5.501], [10.649, 4.701, 1.08], [2.043, 3.231, 9.492], [0.087, 9.86, 3.922], [6.817, 7.4, 8.118], [1.466, 10.025, 6.766], [8.496, 9.565, 6.318], [5.783, 1.284, 1.487], [7.0, 2.309, 7.526], [3.688, 10.14, 3.618], [9.822, 7.162, 9.093], [0.358, 10.141, 9.984], [4.615, 4.574, 8.203], [4.509, 6.149, 0.122], [7.512, 9.788, 3.097], [9.276, 1.243, 1.687], [0.7, 2.13, 4.627], [2.334, 4.788, 3.139], [10.162, 1.359, 7.889], [3.982, 6.718, 5.703]], "Lu": [[7.645, 3.468, 10.582], [7.325, 2.097, 4.567], [9.728, 4.431, 7.399], [5.278, 7.639, 2.773], [2.999, 7.808, 8.495], [3.928, 0.739, 8.802], [1.778, 1.442, 1.357], [8.167, 6.926, 1.091], [7.582, 10.206, 10.117], [0.556, 6.874, 5.926]], "O": [[0.058, 0.646, 6.032], [0.153, 6.11, 7.893], [9.07, 10.121, 4.319], [9.451, 10.837, 9.155], [9.424, 5.86, 5.348], [5.683, 6.161, 4.239], [10.775, 0.812, 0.381], [1.049, 0.432, 8.444], [0.408, 3.966, 3.084], [5.761, 0.72, 7.766], [7.473, 7.678, 6.063], [9.316, 2.303, 3.777], [1.851, 9.907, 0.478], [9.475, 5.582, 10.579], [2.14, 6.14, 4.58], [0.202, 8.384, 2.719], [7.414, 4.301, 3.793], [5.67, 2.755, 6.041], [3.713, 0.45, 1.866], [2.903, 7.372, 10.689], [6.191, 3.467, 8.958], [4.876, 8.03, 7.2], [4.012, 4.375, 4.334], [1.325, 5.951, 1.648], [5.419, 2.418, 3.333], [10.749, 3.641, 5.611], [5.81, 3.208, 0.987], [1.946, 10.265, 4.603], [8.725, 2.755, 8.655], [5.478, 0.037, 10.777], [5.762, 5.64, 6.779], [3.166, 8.549, 2.258], [9.421, 5.677, 2.396], [1.087, 8.847, 8.482], [7.85, 7.929, 10.0], [7.412, 7.846, 2.845], [0.243, 0.772, 2.941], [4.552, 0.444, 4.916], [8.283, 5.965, 8.102], [9.298, 8.493, 7.807], [6.426, 5.684, 1.234], [5.428, 6.295, 9.256], [3.217, 5.787, 7.329], [4.457, 8.553, 4.671], [7.639, 1.388, 0.216], [0.355, 3.073, 8.392], [7.993, 3.733, 6.196], [3.531, 2.868, 8.119], [1.228, 3.451, 0.455], [2.253, 2.159, 5.816], [2.758, 1.61, 10.362], [6.934, 9.47, 7.875], [2.441, 2.591, 3.269], [3.808, 9.561, 9.428], [3.445, 4.726, 9.933], [5.553, 9.867, 2.523], [3.974, 5.508, 2.036], [9.283, 3.178, 1.131], [10.742, 8.181, 10.721], [3.374, 10.485, 7.068], [7.389, 0.963, 2.732], [8.524, 10.045, 1.314], [10.771, 8.893, 5.737], [5.289, 7.992, 0.616], [6.811, 10.146, 5.16], [2.34, 8.032, 6.382], [8.387, 0.883, 6.72]]}}, "structure_relaxed_by_dft": {"cubic_cell_side_angstrom": 10.877, "positions_angstrom": {"Hf": [[1.405, 7.945, 1.194], [4.056, 9.465, 0.459], [5.686, 4.26, 2.725], [5.291, 9.991, 6.475], [9.452, 4.385, 3.933], [4.001, 2.439, 5.026], [7.228, 5.825, 5.382], [10.637, 4.784, 1.061], [1.996, 3.207, 9.541], [0.1, 9.854, 3.973], [6.706, 7.362, 8.063], [1.491, 10.012, 6.789], [8.517, 9.522, 6.341], [5.867, 1.108, 1.579], [6.936, 2.492, 7.484], [3.687, 10.169, 3.615], [9.752, 7.165, 9.047], [0.333, 10.131, 9.93], [4.534, 4.494, 8.04], [4.55, 6.048, 0.065], [7.512, 9.488, 3.07], [9.294, 1.394, 1.7], [0.706, 2.16, 4.607], [2.37, 4.728, 3.026], [10.108, 1.418, 7.865], [3.998, 6.799, 5.725]], "Lu": [[7.523, 3.547, 10.634], [7.532, 1.537, 4.647], [9.663, 4.466, 7.349], [5.068, 7.543, 2.814], [3.044, 7.735, 8.518], [4.009, 0.755, 8.867], [1.79, 1.368, 1.389], [8.067, 6.987, 1.056], [7.565, 10.098, 10.039], [0.636, 6.812, 5.84]], "O": [[0.066, 0.634, 5.988], [0.125, 6.146, 7.825], [9.026, 10.045, 4.31], [9.401, 0.085, 9.205], [9.405, 5.857, 5.321], [5.452, 6.122, 4.334], [10.723, 0.749, 0.454], [0.986, 0.461, 8.403], [0.418, 4.03, 3.144], [5.781, 0.831, 7.634], [7.516, 7.751, 6.024], [9.254, 2.319, 3.694], [1.877, 9.892, 0.431], [9.475, 5.612, 10.513], [2.289, 6.079, 4.494], [0.257, 8.397, 2.747], [7.423, 4.605, 3.648], [5.236, 3.195, 6.421], [3.775, 0.43, 1.865], [2.975, 7.409, 10.729], [6.114, 3.542, 8.997], [4.849, 8.084, 7.165], [4.07, 4.144, 3.995], [1.384, 5.962, 1.586], [5.765, 2.313, 3.512], [10.581, 3.56, 5.619], [5.683, 3.018, 1.055], [1.967, 10.284, 4.622], [8.625, 2.851, 8.612], [5.512, 0.007, 10.745], [5.797, 5.763, 6.782], [3.135, 8.585, 2.279], [9.468, 5.772, 2.358], [1.221, 8.872, 8.523], [7.767, 7.824, 9.846], [7.245, 7.533, 3.021], [0.202, 0.766, 2.976], [4.558, 0.499, 4.93], [8.259, 6.03, 7.987], [9.413, 8.722, 7.929], [6.522, 5.391, 0.896], [5.245, 6.351, 9.111], [3.161, 5.747, 7.227], [4.475, 8.631, 4.691], [7.671, 1.355, 0.31], [0.29, 3.119, 8.447], [7.822, 3.733, 6.059], [3.419, 2.793, 8.201], [1.246, 3.429, 0.592], [2.234, 2.353, 5.815], [2.698, 1.549, 10.359], [6.911, 9.468, 7.841], [2.38, 2.482, 3.249], [3.943, 9.488, 9.384], [3.366, 4.731, 9.877], [5.574, 9.815, 2.537], [4.078, 5.542, 2.0], [9.247, 3.283, 1.169], [10.708, 8.182, 10.679], [3.379, 10.552, 7.08], [7.573, 0.674, 2.672], [8.223, 9.373, 1.196], [10.748, 8.839, 5.751], [5.366, 7.874, 0.676], [6.824, 10.247, 5.149], [2.34, 8.052, 6.359], [8.371, 0.96, 6.689]]}}, "run_times": ["melt and quench on the learned potential PET-MAD-S 1.6 (with VASP's single points, to correct its pressure), 6 runs (98 to 103 atoms): 10,493 to 18,456 s each on 4 vCPUs (AMD EPYC).", "r²SCAN+rVV10 relaxation in VASP, 6 runs (98 to 103 atoms): 1,356 to 7,439 s each on 16 vCPUs (AMD EPYC, Intel Xeon).", "r²SCAN response to a field in VASP, 4 runs (98 to 103 atoms): 3,000 to 4,739 s each on 16 vCPUs (AMD EPYC).", "r²SCAN+rVV10 force constants in VASP, 4 runs (98 to 103 atoms): 895 to 1,700 s each on 16 vCPUs (AMD EPYC, Intel Xeon).", "r²SCAN+rVV10 elastic constants in VASP, 6 runs (98 to 103 atoms): 1,211 to 3,251 s each on 16 vCPUs (AMD EPYC, Intel Xeon).", "HSE06 levels in VASP, 4 runs (98 to 103 atoms): 360 to 613 s each on 16 vCPUs (AMD EPYC, Intel Xeon).", "r²SCAN optical spectrum in VASP, 4 runs (98 to 103 atoms): 762 to 1,132 s each on 16 vCPUs (AMD EPYC, Intel Xeon)."]}